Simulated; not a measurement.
{"formula": "BaScO2F", "space_group": "P4/mmm", "property": "electronic permittivity and Born charges", "method": {"name": "HSE06 perturbation theory, with the ions held, on the structure from r²SCAN", "program": "dft", "known_error": "In our tests of HSE06 on 19 crystals without moments, the electronic permittivity was typically 2% from the measured one, and at worst 35% too low."}, "notes": ["The indices and the reflectance, at normal incidence, hold well below the gap and above the vibrations, and the polarisability is by Clausius and Mossotti's relation. A single permittivity is a mean over directions, and the single index and the reflectance follow from the mean electronic permittivity. The principal indices are listed lowest first, and the birefringence is their spread.", "Tensors have x along a and y in the plane of a and b, and a Born tensor is that of the atom at its site's listed position, with a row for each direction of the field.", "The structure's stability wasn't tested in HSE06.", "The remaining notes are on the crystal's structure and ground state.", "The gap in r²SCAN is typically 20 to 30% too narrow, by our tests."], "structure": {"cell": {"a": 4.164, "c": 4.161}, "sites": [["Ba", "1a", 0, 0, 0], ["Sc", "1d", 0.5, 0.5, 0.5], ["O", "2e", 0, 0.5, 0.5], ["F", "1c", 0.5, 0.5, 0]], "relaxed_in": "r²SCAN", "starting_structure": "a calculated one from the Alexandria database"}, "values": {"electronic_permittivity": 3.64, "refractive_index": 1.91, "principal_refractive_indices": [1.852, 1.937, 1.937], "birefringence": 0.085, "reflectance_below_the_gap": 0.098, "electronic_polarisability_Å3_per_formula_unit": 8.07, "electronic_permittivity_tensor": [[3.75, 0, 0], [0, 3.75, 0], [0, 0, 3.43]], "born_charges_e": [{"site": "Ba", "mean": 2.71, "tensor": [[2.5, 0, 0], [0, 2.5, 0], [0, 0, 3.12]]}, {"site": "Sc", "mean": 4.01, "tensor": [[4.56, 0, 0], [0, 4.56, 0], [0, 0, 2.92]]}, {"site": "O", "mean": -2.62, "tensor": [[-3.76, 0, 0], [0, -2.12, 0], [0, 0, -1.99]]}, {"site": "F", "mean": -1.47, "tensor": [[-1.18, 0, 0], [0, -1.18, 0], [0, 0, -2.06]]}]}, "ground_state": {"method": "r²SCAN", "program": "dft", "energy_above_hull_meV_per_atom": 75, "magnetic_order": "none"}, "run_times": {"this_property": ["HSE06 single point (5 atoms, 36 k-points): 5 s on 16 vCPUs (Intel Xeon).", "HSE06 DFPT permittivity and Born charges with their ground state (5 atoms, 36 k-points, further k-points of its own for the field's response): 15 s on 16 vCPUs (Intel Xeon).", "Together these used 5.3 vCPU-minutes."]}}